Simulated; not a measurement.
{"formula": "Sr4InS5", "space_group": "I4", "property": "orbital make-up of the electronic states", "method": {"name": "r²SCAN+rVV10, with Löwdin's projections of the states", "program": "our DFT code", "known_error": "In our tests on 61 crystals, our DFT code and VASP agreed within 0.05 eV on a centre and 1 point on a share nine times in ten, but another choice of orbitals often changes a share by 10 to 60% of itself, and typically moves a centre by 0.1 eV, or by 0.3 for an early metal's d and 0.7 for a metal's p."}, "notes": ["Our DFT code projects the states on free atoms' orbitals, made orthogonal by Löwdin's method, and our own script averages over energy, so counts and shares are approximate.", "A shell's centre is the mean energy of the middle 80% of its filled states, over all its element's atoms, and its marks are the means around their 10% and 90% points. Its count includes its share of the bonds, so a formally empty shell has one too.", "Energies are from the Fermi level, and states are counted down to −17 eV. A shell may have gaps between its marks, so its centre is a mean and needn't be a level. Weight in a distant band can pull a mark far out, and the centre too.", "Densities of states are of both spins, and are converged to about 5%, except beside narrow peaks and in dips. Those at the Fermi level are averaged over about 0.1 eV, so beside a steep edge they take in its tail.", "The rest of the states lies in shells that aren't named, such as most elements' outer s, or in no orbital, as between the atoms. Most metals' empty p shells aren't projected on, so their neighbours' counts and shares take in part of that weight.", "The empty d shell of Sr is projected on for the shares, and not for the counts.", "The d shell of Sr is wide enough to take in part of the neighbours' states, so its weight at the Fermi level can be too high.", "These states are calculated without spin–orbit coupling, which would split In 5p."], "structure": {"cell": {"a": 9.449, "c": 5.918}, "sites": [["Sr", "8c", 0.1009, 0.2991, 0], ["In", "2a", 0, 0, 0.4922], ["S", "2a", 0, 0, 0.0164], ["S", "8c", 0.0983, 0.297, 0.5002]], "relaxed_in": "r²SCAN+rVV10", "starting_structure": "a calculated one from the Alexandria database"}, "values": {"filled_shells": {"In 5s": {"electrons_per_atom": 1.4, "centre_eV": -4.23, "lower_mark_eV": -7.6, "upper_mark_eV": -0.2}, "In 5p": {"electrons_per_atom": 1.4, "centre_eV": null, "lower_mark_eV": null, "upper_mark_eV": -2.8}, "S 3p": {"electrons_per_atom": 5.2, "centre_eV": -2.76, "lower_mark_eV": -3.9, "upper_mark_eV": -2.1}}, "states_at_the_fermi_level_per_eV_per_atom": 0.15, "mean_states_per_eV_per_atom_in_ranges_from_the_fermi_level": {"−1.5 to 0 eV": 0.067, "−0.3 to 0 eV": 0.29, "0 to 0.3 eV": 0.11, "0 to 1.5 eV": 0.067}, "shares_at_the_fermi_level_percent": {"In 5s": 45, "S 3p": 33, "Sr 4d": 10, "In 5p": 5, "the rest": 7}, "states_at_the_fermi_level_per_eV_per_atom_of_its_element": {"Sr 4d": 0.037, "In 5s": 0.65, "In 5p": 0.076, "S 3p": 0.098}}, "ground_state": {"method": "r²SCAN+rVV10", "program": "our DFT code", "energy_above_hull_meV_per_atom": 76, "magnetic_order": "none"}, "notes_on_the_results": {"notes": ["Part of In 5p lies far down, among the s bands, which pull its lower mark down to −12.5 eV, and can pull its centre too, which comes out at −5.18 eV, so neither is given as a value.", "Within 1.5 eV of the Fermi level the density of states, per eV and atom and averaged over about 0.1 eV, is highest (0.34) at −0.25 eV. It stays above half of that from −0.38 to −0.03 eV. Unaveraged, it is under 0.002, as in a gap or a very light band, from about −1.65 to −0.50 eV."]}, "run_times": {"this_property": ["Our DFT code, r²SCAN+rVV10 single point with density of states, 2 runs (10 atoms, 7×7×7 k-mesh, 13×13×13 k-mesh for the density of states): 60 to 64 s each on 16 vCPUs (AMD EPYC).", "Of these, the runs added for the analysis of the shells (methods run: r²SCAN+rVV10) used 17 vCPU-minutes.", "Of these, the runs added for the analysis of the Fermi level (methods run: r²SCAN+rVV10) used 16 vCPU-minutes.", "A calculation may also rest on runs that weren't added for it."]}}